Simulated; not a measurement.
{"formula": "Mn2Ti3Sn(PO4)6", "space_group": "R3", "property": "effective masses", "method": {"name": "r²SCAN+U without spin–orbit coupling or phonons, as the bare bands' conductivity masses, averaged over each edge's carriers at 300 K", "program": "The DFT code and BoltzTraP2 26.3.1"}, "notes": ["A carrier's mass is the harmonic mean over directions.", "The distance to the next band is the least at one k-point, among the states within 0.1 eV of the edge.", "A density-of-states mass is that of one band with both spins which would hold as many carriers.", "The moments are held in their order, which a real crystal may have lost at 300 K. Another order, even of nearly the same energy, can halve or double a heavy mass.", "Values are capped at 50 mₑ. A heavier mass is only rough, and the interpolation's noise can make it far too light.", "These masses can depend strongly on the U, and with the same U two codes differed by a quarter in one of our tests. Real carriers in such a crystal may hop as small polarons, which are left out.", "Coordinates of k are in the reciprocal axes of the conventional cell.", "The remaining notes are on the crystal's structure and ground state.", "In our tests on oxides, the gap in r²SCAN with a U missed measured ones by 0.5 eV on average, and was about as often too wide as too narrow.", "r²SCAN+U can choose the wrong magnetic order, or give one to a crystal that really has none."], "caution": "Some of these results are doubtful; see the notes after them.", "values": {"electron_mass_mₑ": "over 50", "electron_masses_by_direction_mₑ": {"in the ab plane": "over 50", "along c": "over 50"}, "electron_density_of_states_mass_mₑ": 11, "effective_density_of_conduction_states_at_300_K_per_cm3": 9.5e+20, "conduction_bottom_at": "zone-boundary point k = (0, 0, 1.5)", "distance_to_the_next_conduction_band_of_its_spin_eV": 0.19, "distance_to_the_conduction_bottom_of_the_other_spin_eV": 0.21, "hole_mass_mₑ": "over 50", "hole_masses_by_direction_mₑ": {"in the ab plane": "over 50", "along c": "over 50"}, "hole_density_of_states_mass_mₑ": 17, "effective_density_of_valence_states_at_300_K_per_cm3": 1.8e+21, "valence_top_at": "zone-boundary point k = (0.5, 0, 0.5)", "distance_to_the_next_valence_band_of_its_spin_eV": 2.36, "distance_to_the_valence_top_of_the_other_spin_eV": 0.12}, "structure": {"cell": {"a": 8.671, "c": 21}, "sites": [["Mn", "3a", 0, 0, 0.0014], ["Mn", "3a", 0, 0, 0.4975], ["Ti", "3a", 0, 0, 0.139], ["Ti", "3a", 0, 0, 0.3495], ["Ti", "3a", 0, 0, 0.6389], ["Sn", "3a", 0, 0, 0.8517], ["P", "9b", -0.0023, 0.7064, 0.2446], ["P", "9b", 0.0403, 0.3675, 0.4111], ["O", "9b", 0.0009, 0.8123, 0.3039], ["O", "9b", 0.0149, 0.1776, 0.4154], ["O", "9b", 0.0238, 0.8381, 0.9199], ["O", "9b", 0.1381, 0.4578, 0.4731], ["O", "9b", 0.1414, 0.4651, 0.3523], ["O", "9b", 0.1411, 0.6789, 0.8511], ["O", "9b", 0.1615, 0.4787, 0.7408], ["O", "9b", 0.1618, 0.6837, 0.2401]], "relaxed_in": "r²SCAN+U (U = 1.7 eV on Mn and 1.4 eV on Ti)", "starting_structure": "a calculated one from the Materials Project"}, "ground_state": {"method": "r²SCAN+U", "program": "dft", "energy_above_hull_meV_per_atom": 18, "magnetic_order": "ferrimagnetic", "kind_of_order_is_decided_in_this_method": false}, "notes_on_the_results": {"notes": ["Electrons, whose edge lies at the zone-boundary point k = (0, 0, 1.5): 230 mₑ in the ab plane and 72 along c, with a harmonic mean of 130. Their density-of-states mass, that of one band with both spins which would hold as many carriers as all their valleys do, is 11.3 mₑ. At the edge's own wavevector, the next band of its spin lies 0.26 eV higher. Among the states within 0.1 eV of the edge, that vertical distance falls to about 0.19 eV. The other spin's edge lies about 0.21 eV higher.", "Holes, whose edge lies at the zone-boundary point k = (0.5, 0, 0.5): 570 mₑ in the ab plane and 310 along c, with a harmonic mean of 450. Their density-of-states mass, that of one band with both spins which would hold as many carriers as all their valleys do, is 17.3 mₑ. At the edge's own wavevector, the next band of its spin lies 2.36 eV lower. Among the states within 0.1 eV of the edge, that vertical distance is no smaller. The other spin's edge lies about 0.12 eV lower.", "The gap of these bands, 0.66 eV, is well under HSE06's, 1.58, but HSE06 can overstate the gaps of such compounds, so either may be the nearer.", "The remaining notes are on the crystal's structure and ground state.", "The magnetic order is undecided, since the lowest states are too close to rank with confidence."], "on_the_method": {"known_error": "We have no test on magnets or on bands as narrow as its electrons' and holes', whose masses depend strongly on the functional and the U, and whose real carriers often hop as small polarons."}}, "run_times": {"this_property": ["r²SCAN+U single point with band energies, 5 runs (36 atoms, 128 k-points, spin-polarised): from 42 s (bands at 1 k-point) to 6.2 min (bands at 320 k-points) on 16 vCPUs (AMD EPYC), summing to 15 min.", "BoltzTraP2, band interpolation and Boltzmann transport (36 atoms, 8 bands, 23 irreducible k-points): 3 s on 4 vCPUs (AMD EPYC).", "Together these used 4.0 vCPU-hours."]}}